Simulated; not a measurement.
{"formula": "CsRbHfO3", "space_group": "Cmcm", "property": "band gap", "method": {"name": "HSE06, without phonons or spin–orbit coupling, but for the values that name the coupling", "program": "dft", "known_error": "In our tests on crystals other than halides to which it gave 4 to 6 eV, HSE06 missed 14 measured band gaps by 0.4 eV on average, nearly always too narrow, and 28 edges of absorption by as much, either way."}, "notes": ["The change that spin–orbit coupling makes to the gap is from HSE06 made self-consistent with it.", "Coordinates of k are in the reciprocal axes of the conventional cell."], "caution": "The crystal's structure or ground state is in some doubt; see the notes after the results.", "structure": {"cell": {"a": 6.685, "b": 12.963, "c": 5.928}, "sites": [["Cs", "4c", 0, 0.2504, 0.25], ["Rb", "4c", 0, 0.5867, 0.25], ["Hf", "4c", 0, 0.9512, 0.25], ["O", "4c", 0, 0.8032, 0.25], ["O", "8e", 0.1956, 0, 0]], "relaxed_in": "r²SCAN", "starting_structure": "a calculated one, made by putting other elements into a structure from the Materials Project or the Crystallography Open Database and relaxing it with the learned potential PET-OMat"}, "values": {"band_gap_eV": 4.82, "gap_type": "indirect, but nearly direct", "valence_top_at": "zone-boundary point k = (0, 1, 0)", "conduction_bottom_at": "Γ", "least_direct_gap_eV": 4.85, "least_direct_gap_at": "Γ", "band_gap_with_spin_orbit_eV": 4.82, "least_direct_gap_with_spin_orbit_eV": 4.83}, "ground_state": {"method": "r²SCAN", "program": "dft", "energy_above_hull_meV_per_atom": 20, "band_gap_eV": 4.01, "band_gap_with_spin_orbit_eV": 4.0, "magnetic_order": "none"}, "notes_on_the_results": {"notes": ["The remaining notes are on the crystal's structure and ground state.", "The crystal lies 20 meV per atom above another structure of this formula, one from our own calculations in space group P2_1/m."]}, "run_times": {"this_property": ["HSE06 single point with band energies, 2 runs (12 atoms): 17 s (36 k-points, bands at 5 k-points) and 17 s (3×3×3 k-mesh, bands at 1 k-point) on 16 vCPUs.", "HSE06+SOC single point with band energies (12 atoms, 3×3×3 k-mesh, bands at 1 k-point): 85 s on 16 vCPUs (AMD EPYC).", "Together these used 32 vCPU-minutes."]}}